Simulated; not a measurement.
{"formula": "Pd2HfGa", "space_group": "P6_3/mmc", "property": "plasma frequency and Fermi velocity", "method": {"name": "r²SCAN", "program": "The DFT code and BoltzTraP2 26.3.1", "known_error": "In our tests on 28 metals, its plasma frequencies missed the measured ones by 13% in the median and were mostly too high, most of all in the magnets Fe and FeSn, at 1.7 and 2.6 times the measured."}, "notes": ["BoltzTraP2 interpolated the bands from 2112 irreducible k-points. The sums over the Fermi surface are at 300 K, without spin–orbit coupling. The plasma frequency is Drude's, unscreened. All electrons are taken to have one mean free path λ, which isn't calculated. Correlations that make electrons heavier are left out."], "caution": "The crystal's structure or ground state is in some doubt; see the notes after the results.", "values": {"plasma_frequency_eV": 4.74, "rms_fermi_velocity_1e5_m_per_s": 5.1, "resistivity_times_mean_free_path_1e-16_ohm_m2": 12.5, "lowest_plasma_frequency_eV": 3.48, "highest_plasma_frequency_eV": 5.26, "resistivity_times_mean_free_path_along_best_axis_1e-16_ohm_m2": 10.6, "resistivity_times_mean_free_path_along_worst_axis_1e-16_ohm_m2": 19.5}, "structure": {"cell": {"a": 4.273, "c": 8.505}, "sites": [["Pd", "4f", "1/3", "2/3", 0.5871], ["Hf", "2c", "1/3", "2/3", 0.25], ["Ga", "2a", 0, 0, 0]], "relaxed_in": "r²SCAN", "starting_structure": "a calculated one from the Alexandria database"}, "ground_state": {"method": "r²SCAN", "program": "dft", "energy_above_hull_meV_per_atom": 15, "magnetic_order": "none"}, "notes_on_the_results": {"notes": ["The plasma frequency is 5.26 eV in the ab plane and 3.48 along c, with a root mean square of 4.74. On their own k-mesh, these sums have 0.56 states per eV and atom at the Fermi level.", "The resistivity times λ is 10.6 × 10⁻¹⁶ Ω m² in the ab plane and 19.5 along c, with a harmonic mean of 12.5.", "The remaining notes are on the crystal's structure and ground state.", "Learned potentials relaxed some other structures of this formula and put them higher, and DFT didn't calculate them, so one may still be lower."]}, "run_times": {"this_property": ["r²SCAN single point with band energies, 2 runs (8 atoms, 405 k-points): 19 s (bands at 64 k-points) and 19 s (bands at 135 k-points) on 4 vCPUs (AMD EPYC).", "r²SCAN single point with band energies, 8 runs (8 atoms, 405 k-points): from 10 s (bands at 312 k-points) to 21 s (bands at 1,056 k-points) on 16 vCPUs (AMD EPYC), summing to 2.1 min.", "BoltzTraP2, band interpolation and Boltzmann transport, 5 runs (8 atoms, 5 bands): from 8 s (64 irreducible k-points) to 42 s (2,112 irreducible k-points) on 4 vCPUs (AMD EPYC), summing to 82 s.", "Together these used 42 vCPU-minutes."]}}